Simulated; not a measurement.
{"formula": "Cu3VTe4", "space_group": "P-43m", "property": "refractive index and optical absorption", "method": {"name": "r²SCAN+rVV10 by independent particles, moved to HSE06's gap, without excitons, local fields, phonons or spin–orbit coupling", "program": "dft", "known_error": "In our tests on 54 crystals with direct gaps over 1.2 eV, it missed the refractive index measured below the gap by 3% on average, while Abbe numbers were about a quarter too high, and absorption near the edge was often only half the measured."}, "notes": ["If p, d or f levels of Te form a band edge, spin–orbit coupling mixes them, which can brighten a weak or forbidden transition, though not one that parity forbids.", "The onsets share the error of HSE06's gap. In our tests on nine compounds of Cu with an early transition metal, HSE06 was usually too wide, by 0.3 eV on average, and in two such oxides of Ag it was within 0.25.", "The remaining notes are on the crystal's structure and ground state.", "r²SCAN+rVV10 puts Cu's and Ag's filled d levels too high, so such a compound's gap is typically 0.6 to 1.1 eV too narrow, and can close."], "caution": "Some of these results are doubtful; see the notes after them.", "values": {"refractive_index_at_long_wavelengths": 3.39, "electronic_permittivity": 11.5, "refractive_index_at_589_nm": 4.42, "abbe_number": null, "onset_of_direct_absorption_at_1_per_μm_eV": 1.63, "onset_above_band_gap_eV": 0.53, "onset_of_direct_absorption_at_10_per_μm_eV": 1.74, "direct_absorption_at_589_nm_per_μm": 57, "efficiency_of_an_ideal_solar_cell_0.5_μm_thick_by_direct_absorption_percent": 20.2}, "structure": {"cell": {"a": 5.846}, "sites": [["Cu", "3c", 0, 0.5, 0.5], ["V", "1b", 0.5, 0.5, 0.5], ["Te", "4e", 0.2467, 0.2467, 0.2467]], "relaxed_in": "r²SCAN+rVV10", "starting_structure": "a calculated one from the Materials Project"}, "ground_state": {"method": "r²SCAN+rVV10", "program": "dft", "energy_above_hull_meV_per_atom": 0, "magnetic_order": "none"}, "notes_on_the_results": {"notes": ["Every transition is moved up by 0.34 eV, which makes the least direct gap 1.34 eV, as in HSE06. The band gap in HSE06 is 1.10 eV, and without phonons nothing is absorbed between the two.", "The transition across r²SCAN+rVV10's least direct gap, at M, is forbidden or nearly so: its Kane energy 2|p|²/m is under 0.01 eV. The first transition at that point whose mean Kane energy is 1 eV or more lies 1.95 eV higher.", "Up to 8 eV, the mean ε₂, smoothed, has 5 peaks, of which the lowest in energy and the most prominent are 18 at 2.1 eV, 13 at 3.2 eV, 10 at 5.3 eV and 8.7 at 6.6 eV.", "Light of 589 nm lies above the direct gap, so the index there is the real part of a complex one, which we haven't tested and which can change fast with the wavelength. The index doesn't rise from 656 nm to 486, where it is 5.01 and 2.35, so it has no Abbe number.", "Sunlight (AM1.5G) offers 44.3 mA/cm² above the band gap of 1.10 eV, of which a film 500 nm thick on a mirror, with no reflection at its front, absorbs 27.6. With only the radiative loss of a perfect absorber with that gap, a film's efficiency would be 20.2%.", "Spin–orbit coupling, which is left out, narrows the band gap by 0.11 eV, but hardly changes the least direct one."]}, "run_times": {"this_property": ["HSE06 single point with band energies (8 atoms, 5×5×5 k-mesh, bands at 4 k-points): 2.1 min on 16 vCPUs (AMD EPYC).", "HSE06 single point (8 atoms, 5×5×5 k-mesh): 44 s on 16 vCPUs (Intel Xeon).", "r²SCAN+rVV10 single point with independent-particle optics, 2 runs (8 atoms, 256 k-points): 21 s (1 k-point for the optics, 18 empty bands) and 66 s (42 empty bands) on 4 vCPUs.", "Together these used 51 vCPU-minutes."]}}